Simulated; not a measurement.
{"formula": "NaYP2S6", "space_group": "P-1", "property": "Bader charges", "method": {"name": "r²SCAN, with Bader's analysis of the density", "program": "our DFT code", "known_error": "In our tests on over 100 crystals, our DFT code's and VASP's mean charges of an element differed by 0.01 e in the median, and by about 0.3 e at most, in perchlorates, where our DFT code's match a calculation with all the electrons."}, "notes": ["Sites are numbered by element in the order of the structure's list, and are given only where an element's atoms differ by 0.05 e or more.", "A Bader charge is not an oxidation state: in a salt it's usually smaller, and in an alloy it also counts how the atoms share the space.", "Our own script averages the atoms' charges, and gives any maximum of the density on a bond between two like atoms of a non-metal or metalloid to those atoms.", "The remaining notes are on the crystal's structure and ground state.", "The gap in r²SCAN is typically 20 to 30% too narrow, by our tests."], "values": {"mean_charges_e": {"Na": 0.89, "Y": 2.06, "P": 1.37, "S": -0.95}, "charges_of_unlike_sites_e": {"P1": 1.4, "P2": 1.34, "S1": -0.95, "S2": -0.99, "S3": -0.95, "S4": -0.92, "S5": -0.95, "S6": -0.93}, "mean_basin_volumes_Å3": {"Na": 10.3, "Y": 14.8, "P": 10.6, "S": 30.2}}, "structure": {"cell": {"a": 6.937, "b": 7.16, "c": 9.172, "alpha": 87.09, "beta": 87.99, "gamma": 87.8}, "sites": [["Na", "2i", 0.0307, 0.1019, 0.2228], ["Y", "2i", 0.4781, 0.619, 0.248], ["P", "2i", 0.148, 0.5391, 0.5282], ["P", "2i", 0.4343, 0.8925, 0.9355], ["S", "2i", 0.1479, 0.5343, 0.7488], ["S", "2i", 0.1963, 0.7891, 0.4275], ["S", "2i", 0.2065, 0.8003, 0.0595], ["S", "2i", 0.3325, 0.3367, 0.4508], ["S", "2i", 0.3573, 0.317, 0.0617], ["S", "2i", 0.372, 0.0188, 0.7414]], "relaxed_in": "r²SCAN", "starting_structure": "a calculated one from the Open Quantum Materials Database"}, "ground_state": {"method": "r²SCAN", "program": "our DFT code", "energy_above_hull_meV_per_atom": 0, "magnetic_order": "none"}, "run_times": {"this_property": ["Our DFT code, r²SCAN single point with Bader charges (20 atoms, 96 k-points): 18 s on 16 vCPUs (AMD EPYC)."]}}